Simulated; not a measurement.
{"series": "Guests put into the same voids of amorphous Ta₃₉Al₁₄N₄₇, in which only the guest changes", "guest": "Rh", "host": "amorphous Ta₃₉Al₁₄N₄₇", "what": "One extra Rh atom, put in turn into each cell's roomiest void and the roomiest that lies 4.5 Å or more from that, and the lowest way that was found out of the place in which it comes to rest. That can be the site of a host atom, which it has pushed away. These are single hops, often uphill or with neighbours moving too, and not a path across the film.", "method": "Plane-wave PAW DFT in our DFT code, in neutral cells at the host's own lattice, with a Gaussian smearing of 0.1 eV and no vibrational terms. r²SCAN relaxed the atoms to about 0.025 eV/Å, and ran climbing-image elastic bands to 0.06, at the one k-point (¼, ¼, ¼) and without the program's default test that a top has only one unstable direction. Its energies are single points with a search for lower electronic states, on a shifted 2×2×2 mesh, with a smooth cutoff centred on 510 eV, and are extrapolated to no smearing. PBEsol and RPBE have the same structures, scaled to the host's volume in that functional, with no relaxation or search of their own, so a very low barrier can come out negative. They start from r²SCAN's state, or for a foreign guest from V to Ni afresh, with a moment on it.", "search": "The learned potential PET-MAD-S 1.6 let the guest fall, up to six times, to any lower state that it found within 2 Å or behind a barrier under 0.3 eV. It then pulled it in up to 16 directions until it rested in a well 2 Å or more away, and relaxed up to six of those paths. r²SCAN ran up to four of the lowest. From r²SCAN's start, another learned potential then made bands to up to 32 points around the guest, and r²SCAN ran up to three of the lowest. Where r²SCAN met a lower start, both searches proposed again from there, for up to six rounds in all. r²SCAN's lowest band from the last start that moves the guest 1.8 Å or more is given, with any that ends in a well preferred. In 4 of the voids a like guest's result pointed to a much lower path or site, so its path, or its whole structure with this guest in its place, was tried too, with more rounds from any lower start. ", "definitions": "The solution energy is the cell's with the guest, less the host's and that of an atom of the guest's element. Where the host relaxed to a lower state once the guest was taken out, that state is the reference (host_settled_by_eV). The barrier is the path's top over its start, and the top over the element is the sum of those two. Any settling of the glass along the path counts in its top and end. An element's reference is its crystal, relaxed in each functional: face-centred cubic Rh. A rate is (kT/h) exp(−barrier/kT), with that prefactor assumed, for a guest that is already at the start. It ignores the hop back, and so is no rate of diffusion. Neighbours lie within 0.45 Å of the sum of the two covalent radii. Charges and volumes are Bader's, and are null where the program warned of unstable basins at or beside the guest, and for Be, whose charges proved erratic. Moments are Hirshfeld's, and in a host that is otherwise no magnet a small one on the cell alone may be an artefact. atoms_near lists those within 3.6 Å of the guest, by their x, y and z from it in Å. band is at the one k-point, and gives each image's distance of the guest from its start in Å, and its energy in eV. Of the other bands, an unfinished one was usually stopped as too high, so its top is no saddle, and one to no well ends under 0.05 eV below its top. band's_warnings are the program's own codes. estimated_change_at_a_relaxed_volume_eV comes from the pressures and the bulk modulus, and isn't included in any value.", "lab_check": "This missed its check. It rests on three loose measurements of Cu's activation energy, with a mark of 25% on average. The last probably includes the energy of solution, and our mean top over the element is 58% under it. We found no value that we could use for amorphous Ta–N, Ta–Si–N, Ti–Si–N, W–N or a carbide. In 32 scored cases in metallic glasses the same barrier was on average 53% off, and too low in all. So these single hops' barriers and rates shouldn't be taken for those of long-range diffusion. No solution energy was checked.", "known_errors": "Sites differ, so in nitrides and carbides a case's mean solution energy has a standard error of about 0.24 eV (34% of its typical size), and its mean barrier one of 0.23 eV (18%). In other hosts those are 0.16 eV (26%) and 0.18 eV (16%). A missed path leaves a barrier too high, and a missed site leaves a solution energy too high and usually its barrier too low. A settling of the glass that no run exposed counts as binding, and leaves a solution energy too low. The later rounds of the search lowered the first round's top by over 0.1 eV in 161 of 791 voids. In 5% of hops the motion across the top is chiefly the host's, so the barrier of the guest's own step may differ. In 15 cases, a search twice as hard from another seed moved 90 solution energies by a mean of 0.24 eV (31% of their mean size): 22 down and 14 up by over 0.1 eV, and at worst by 2.0. It moved 88 barriers by a mean of 0.29 eV (22% of their mean size): 22 down and 24 up by over 0.1 eV, and at worst by 2.5. It moved those 15 cases' mean barriers by a mean of 0.16 eV (12% of their mean size). Going from the one k-point to the mesh moved 1309 barriers of voids and vacancies by a mean of 0.05 eV (5% of their mean size), and a 3×3×3 mesh then moved 16 voids' barriers by a mean of 0.02 eV (1% of their mean size). VASP's r²SCAN, on the same structures, differed from 23 barriers by a mean of 0.005 eV (0.5% of their mean size). The test of a top's order left 13 voids' barriers unchanged, 12 of them in metallic glasses. Three more, in trial cells of nitrides, gave no comparison, as the repeat found a lower start. No larger cell was tried.", "the_host": {"cells": "3 periodic cells with no surface, chosen from four or five for a low energy and no strong Bragg peak, though so small a cell can be partly ordered or demixed. Learned potentials quenched them from the melt (NEP89, under 1 GPa, at about 500 and 600 K/ps; PET-MAD-S 1.6 at about 200 K/ps), with springs to keep hot anions from pairing. The learned PET-MAD-S 1.6 annealed each briefly and kept whichever of 430 or more local disturbances, swaps of unlike atoms among them, lowered it, and r²SCAN relaxed it to about zero stress. Such a glass can still settle further, and a deposited film can be more porous, less pure or crystalline.", "atoms_in_a_cell": {"Al": 16, "N": 52, "Ta": 44}, "in_r²SCAN_without_spin": {"density_g_cm3": 11.05, "one_cell's_rough_bulk_modulus_GPa": 220, "states_at_the_Fermi_level_per_eV_and_atom": 0.23}}, "over_the_voids": {"solution_energy_eV": {"count": 6, "mean": {"r²SCAN": 0.22, "PBEsol": 0.25, "RPBE": 0.29}, "r²SCAN's_range": [-1.11, 1.88], "r²SCAN's_standard_error": 0.52, "methods'_agreement_beyond_0.05_eV": {"on_each_member's_sign": {"agree": 6, "disagree": 0}, "on_each_pair's_order": {"agree": 12, "disagree": 3}}}, "barrier_eV": {"count": 6, "mean": {"r²SCAN": 1.74, "PBEsol": 1.61, "RPBE": 1.52}, "r²SCAN's_range": [1.06, 3.53], "r²SCAN's_standard_error": 0.38, "methods'_agreement_beyond_0.05_eV": {"on_each_member's_sign": {"agree": 6, "disagree": 0}, "on_each_pair's_order": {"agree": 13, "disagree": 0, "too_close_to_tell": 2}}}, "top_over_the_element_eV": {"count": 6, "mean": {"r²SCAN": 1.95, "PBEsol": 1.86, "RPBE": 1.81}, "r²SCAN's_range": [0.38, 2.94], "r²SCAN's_standard_error": 0.39, "methods'_agreement_beyond_0.05_eV": {"on_each_member's_sign": {"agree": 6, "disagree": 0}, "on_each_pair's_order": {"agree": 13, "disagree": 2}}}}, "voids": [{"cell": 1, "solution_energy_eV": {"r²SCAN": 1.18, "PBEsol": 0.87, "RPBE": 1.22}, "barrier_eV": {"r²SCAN": 1.06, "PBEsol": 0.94, "RPBE": 0.82}, "top_over_the_element_eV": {"r²SCAN": 2.24, "PBEsol": 1.81, "RPBE": 2.04}, "end_over_start_eV": {"r²SCAN": 0.76, "PBEsol": 0.61, "RPBE": 0.48}, "log10_of_the_hop's_rate_per_s": {"100 °C": {"r²SCAN": -1.4, "PBEsol": 0.2, "RPBE": 1.9, "spread": 3.3}, "400 °C": {"r²SCAN": 5.2, "PBEsol": 6.1, "RPBE": 7.0, "spread": 1.8}}, "in_r²SCAN": {"start's_distance_from_the_void_Å": 0.9, "at_the_start": {"neighbours": {"Al": {"count": 2, "shortest_Å": 2.4, "mean_Å": 2.66}, "N": {"count": 2, "shortest_Å": 2.2, "mean_Å": 2.29}, "Ta": {"count": 7, "shortest_Å": 2.66, "mean_Å": 2.96}}, "charge_e": -1.16, "volume_Å³": 20.2, "moment_μB": 0.0, "atoms_near": "N 1.28 -1.72 -0.51; N -0.49 0.09 -2.32; Al -1.68 1.16 -1.27; Ta 0.53 -0.16 2.60; Ta -2.47 0.01 1.14; Ta 0.20 2.43 1.22; Ta -0.23 -2.80 0.42; Al 2.71 1.11 0.05; N 1.86 1.39 1.79; N 0.93 2.70 -0.94; Ta 0.13 -1.97 -2.33; N 0.65 -2.20 2.25; N -1.54 -2.64 -1.10; Ta 1.11 1.10 -2.85; N 2.75 0.53 -1.71; Al 2.81 -1.34 -1.50; Ta 2.56 -2.03 1.22; N -0.53 1.57 3.13"}, "host_atoms_displaced_over_1_Å_at_the_start": {"N": 1}, "rise_in_the_cell's_pressure_on_insertion_GPa": 0.87, "estimated_change_at_a_relaxed_volume_eV": {"solution_energy": -0.01, "barrier": -0.02}, "at_the_top": {"neighbours": {"Al": {"count": 1, "shortest_Å": 2.36, "mean_Å": 2.36}, "Ta": {"count": 7, "shortest_Å": 2.34, "mean_Å": 2.89}}, "charge_e": -1.67, "volume_Å³": 24.2, "moment_μB": 0.0}, "moving_most_across_the_top": "N, 4.6 Å from the guest", "at_the_end": {"neighbours": {"Al": {"count": 1, "shortest_Å": 2.42, "mean_Å": 2.42}, "Ta": {"count": 8, "shortest_Å": 2.59, "mean_Å": 2.97}}, "charge_e": null, "moment_μB": 0.0}, "jump_Å": 2.29, "neighbours_left_behind": 6, "other_atoms_that_moved_over_1_Å": ["Al 2.4", "Ta 2.1"], "band": [[0.0, 0.0], [0.5, 0.44], [0.9, 0.83], [1.2, 0.81], [1.3, 0.72], [1.2, 0.69], [1.4], [1.5, 0.82], [1.7, 0.82], [2.1, 0.72], [2.3, 0.67]], "other_bands'_tops_eV": ["1.23", "1.29", "1.74", "2.13", "1.96 (unfinished)"], "moved_with_spin": false, "rise_in_the_cell's_pressure_from_start_to_top_GPa": 0.49}}, {"cell": 1, "solution_energy_eV": {"r²SCAN": 1.88, "PBEsol": 1.67, "RPBE": 1.91}, "barrier_eV": {"r²SCAN": 1.06, "PBEsol": 1.02, "RPBE": 0.84}, "top_over_the_element_eV": {"r²SCAN": 2.94, "PBEsol": 2.68, "RPBE": 2.75}, "end_over_start_eV": {"r²SCAN": 0.95, "PBEsol": 0.81, "RPBE": 0.72}, "log10_of_the_hop's_rate_per_s": {"100 °C": {"r²SCAN": -1.4, "PBEsol": -0.8, "RPBE": 1.6, "spread": 3.0}, "400 °C": {"r²SCAN": 5.2, "PBEsol": 5.5, "RPBE": 6.9, "spread": 1.7}}, "in_r²SCAN": {"start's_distance_from_the_void_Å": 0.5, "at_the_start": {"neighbours": {"Al": {"count": 3, "shortest_Å": 2.33, "mean_Å": 2.64}, "N": {"count": 3, "shortest_Å": 2.0, "mean_Å": 2.2}, "Ta": {"count": 4, "shortest_Å": 2.43, "mean_Å": 2.78}}, "charge_e": -0.43, "volume_Å³": 16.5, "moment_μB": 0.0, "atoms_near": "N -0.38 -0.09 1.96; N 0.63 1.35 -1.74; N -0.70 -2.19 -0.32; Al -0.96 1.97 -0.80; Ta 2.26 0.89 -0.04; N 2.24 -1.43 0.29; Al -1.81 -1.20 -1.56; N -2.29 0.72 -1.44; Ta -0.08 2.00 1.99; Ta 1.52 -0.88 2.28; Al 1.12 -2.64 -0.57; Ta -1.36 -1.89 1.90; N -1.95 2.22 0.99; Al -3.07 0.85 0.32; Al -0.23 0.45 -3.17; N -2.97 -0.78 1.16; N 1.55 2.80 0.89; N 2.99 0.47 1.85"}, "host_atoms_displaced_over_1_Å_at_the_start": {}, "rise_in_the_cell's_pressure_on_insertion_GPa": 1.57, "estimated_change_at_a_relaxed_volume_eV": {"solution_energy": -0.04, "barrier": -0.04}, "at_the_top": {"neighbours": {"Al": {"count": 5, "shortest_Å": 2.52, "mean_Å": 2.79}, "N": {"count": 2, "shortest_Å": 2.18, "mean_Å": 2.19}, "Ta": {"count": 4, "shortest_Å": 2.29, "mean_Å": 3.07}}, "charge_e": -0.52, "volume_Å³": 18.9, "moment_μB": 0.0, "atoms_near": "N 0.78 -1.53 1.34; N -0.86 1.68 -1.12; Ta 1.00 1.45 1.46; Al 0.86 1.34 -1.95; Al -0.33 -2.62 0.37; N 0.14 -0.27 -2.75; Al 2.52 -1.17 0.75; Al -2.17 1.97 0.17; Al -1.66 0.56 -2.39; N -2.11 -2.12 0.64; Ta 1.68 -1.66 -2.11; Ta 0.12 -0.80 3.19; N -0.10 -2.93 -1.51; N -1.77 -0.03 2.86; Al -3.14 -1.12 -0.59; N 1.77 0.38 2.98; Ta 3.19 1.38 -0.58; N -2.46 -1.15 -2.31; N -0.04 3.19 1.65"}, "moving_most_across_the_top": "the guest", "at_the_end": {"neighbours": {"Al": {"count": 4, "shortest_Å": 2.38, "mean_Å": 2.59}, "N": {"count": 3, "shortest_Å": 2.14, "mean_Å": 2.27}, "Ta": {"count": 3, "shortest_Å": 2.42, "mean_Å": 2.68}}, "charge_e": -0.95, "volume_Å³": 18.7, "moment_μB": 0.0}, "jump_Å": 2.48, "neighbours_left_behind": 7, "other_atoms_that_moved_over_1_Å": [], "band": [[0.0, 0.0], [0.3, 0.2], [0.7, 0.85], [1.2, 0.96], [1.7, 1.02], [2.1, 1.0], [2.5, 0.88]], "other_bands'_tops_eV": ["1.02", "2.22 (unfinished)", "2.41 (unfinished)"], "moved_with_spin": false, "rise_in_the_cell's_pressure_from_start_to_top_GPa": 0.65}}, {"cell": 2, "doubts": ["Some of these results are doubtful; see the notes after them."], "solution_energy_eV": {"r²SCAN": -1.01, "PBEsol": -1.0, "RPBE": -0.85}, "barrier_eV": {"r²SCAN": 1.39, "PBEsol": 1.32, "RPBE": 1.33}, "top_over_the_element_eV": {"r²SCAN": 0.38, "PBEsol": 0.32, "RPBE": 0.48}, "end_over_start_eV": {"r²SCAN": 1.32, "PBEsol": 1.26, "RPBE": 1.28}, "log10_of_the_hop's_rate_per_s": {"100 °C": {"r²SCAN": -5.9, "PBEsol": -4.9, "RPBE": -5.1, "spread": 1.0}, "400 °C": {"r²SCAN": 2.7, "PBEsol": 3.3, "RPBE": 3.2, "spread": 0.6}}, "host_settled_by_eV": {"r²SCAN": 0.33}, "in_r²SCAN": {"start's_distance_from_the_void_Å": 2.7, "at_the_start": {"neighbours": {"Al": {"count": 1, "shortest_Å": 2.36, "mean_Å": 2.36}, "N": {"count": 1, "shortest_Å": 2.17, "mean_Å": 2.17}, "Ta": {"count": 7, "shortest_Å": 2.49, "mean_Å": 2.8}}, "charge_e": null, "moment_μB": 0.0}, "host_atoms_displaced_over_1_Å_at_the_start": {"N": 3, "Ta": 2}, "rise_in_the_cell's_pressure_on_insertion_GPa": 1.48, "estimated_change_at_a_relaxed_volume_eV": {"solution_energy": -0.06, "barrier": 0.06}, "at_the_top": {"neighbours": {"Al": {"count": 3, "shortest_Å": 2.59, "mean_Å": 2.86}, "N": {"count": 1, "shortest_Å": 2.5, "mean_Å": 2.5}, "Ta": {"count": 5, "shortest_Å": 2.48, "mean_Å": 2.89}}, "volume_Å³": 21.8, "moment_μB": 0.0}, "moving_most_across_the_top": "the guest", "at_the_end": {"neighbours": {"Al": {"count": 2, "shortest_Å": 2.56, "mean_Å": 2.6}, "N": {"count": 1, "shortest_Å": 2.49, "mean_Å": 2.49}, "Ta": {"count": 5, "shortest_Å": 2.56, "mean_Å": 2.82}}, "charge_e": -1.0, "volume_Å³": 21.0, "moment_μB": 0.0}, "jump_Å": 3.31, "neighbours_left_behind": 7, "other_atoms_that_moved_over_1_Å": ["N 1.2"], "band": [[0.0, 0.0], [0.6, 0.68], [1.1, 1.09], [1.2, 0.73], [1.4, 0.71], [1.6, 0.81], [1.8, 0.77], [2.1, 0.98], [2.5, 1.25], [3.0, 1.41], [3.3, 1.34]], "other_bands'_tops_eV": ["1.41", "1.42", "1.44", "2.49 (unfinished)", "2.19 (unfinished)"], "moved_with_spin": false, "rise_in_the_cell's_pressure_from_start_to_top_GPa": -1.27}, "notes_on_the_results": {"doubts": ["The host settled by 0.3 eV around this guest, so its cell is no longer quite the one that other guests met."]}}, {"cell": 2, "doubts": ["Some of these results are doubtful; see the notes after them."], "solution_energy_eV": {"r²SCAN": 0.9, "PBEsol": 1.01, "RPBE": 0.82}, "barrier_eV": {"r²SCAN": 1.63, "PBEsol": 1.36, "RPBE": 1.46}, "top_over_the_element_eV": {"r²SCAN": 2.52, "PBEsol": 2.37, "RPBE": 2.28}, "end_over_start_eV": {"r²SCAN": 0.72, "PBEsol": 0.55, "RPBE": 0.69}, "log10_of_the_hop's_rate_per_s": {"100 °C": {"r²SCAN": -9.1, "PBEsol": -5.5, "RPBE": -6.8, "spread": 3.6}, "400 °C": {"r²SCAN": 1.0, "PBEsol": 3.0, "RPBE": 2.2, "spread": 2.0}}, "in_r²SCAN": {"start's_distance_from_the_void_Å": 2.5, "at_the_start": {"neighbours": {"Al": {"count": 1, "shortest_Å": 2.99, "mean_Å": 2.99}, "N": {"count": 3, "shortest_Å": 2.21, "mean_Å": 2.36}, "Ta": {"count": 7, "shortest_Å": 2.43, "mean_Å": 2.89}}, "charge_e": -0.71, "volume_Å³": 19.2, "moment_μB": 0.0, "atoms_near": "N -0.37 -0.51 -2.12; N -0.38 2.29 -0.54; Ta -0.25 -0.96 2.23; Ta 1.75 1.77 -0.15; N -1.56 0.77 1.81; Ta 1.71 -1.03 -1.64; Al -2.19 -1.03 -1.75; N -2.92 -0.89 0.09; Ta -2.83 1.15 0.11; Ta -0.76 1.71 -2.45; N 2.94 0.41 -1.11; Ta 2.90 -0.92 1.12; Ta -0.62 2.92 1.41; N 2.39 -2.37 -0.32; N 1.73 -1.53 2.64; N -2.75 0.87 -2.01; N -0.53 -3.06 1.67; N 1.45 2.87 1.52"}, "host_atoms_displaced_over_1_Å_at_the_start": {"N": 4}, "rise_in_the_cell's_pressure_on_insertion_GPa": 2.07, "estimated_change_at_a_relaxed_volume_eV": {"solution_energy": -0.05, "barrier": -0.04}, "at_the_top": {"neighbours": {"Al": {"count": 1, "shortest_Å": 2.79, "mean_Å": 2.79}, "N": {"count": 3, "shortest_Å": 2.16, "mean_Å": 2.22}, "Ta": {"count": 6, "shortest_Å": 2.4, "mean_Å": 2.82}}, "charge_e": -0.43, "volume_Å³": 17.7, "moment_μB": 0.0}, "moving_most_across_the_top": "the guest", "at_the_end": {"neighbours": {"Al": {"count": 2, "shortest_Å": 2.42, "mean_Å": 2.73}, "N": {"count": 2, "shortest_Å": 2.05, "mean_Å": 2.12}, "Ta": {"count": 5, "shortest_Å": 2.46, "mean_Å": 2.72}}, "charge_e": -0.82, "volume_Å³": 18.1, "moment_μB": 0.0}, "jump_Å": 2.4, "neighbours_left_behind": 6, "other_atoms_that_moved_over_1_Å": ["N 1.7"], "band": [[0.0, 0.0], [0.1, 0.16], [0.4, 0.08], [0.5, 0.2], [0.5, 0.43], [0.2, 0.54], [0.9, 1.7], [1.9, 1.5], [2.1, 1.4], [2.3, 1.08], [2.4, 0.73]], "moved_with_spin": false, "rise_in_the_cell's_pressure_from_start_to_top_GPa": 0.55}, "notes_on_the_results": {"doubts": ["The guest was still finding lower places when its search ended, so fewer ways out of the last were tried."]}}, {"cell": 3, "took_the_site_of_a_host_atom": "Ta", "solution_energy_eV": {"r²SCAN": -1.11, "PBEsol": -0.44, "RPBE": -1.04}, "barrier_eV": {"r²SCAN": 3.53, "PBEsol": 3.43, "RPBE": 3.14}, "top_over_the_element_eV": {"PBEsol": 2.99, "RPBE": 2.1}, "end_over_start_eV": {"PBEsol": 3.3, "RPBE": 3.06}, "log10_of_the_hop's_rate_per_s": {"100 °C": {"r²SCAN": -34.7, "PBEsol": -33.4, "RPBE": -29.5, "spread": 5.2}, "400 °C": {"r²SCAN": -13.3, "PBEsol": -12.5, "RPBE": -10.3, "spread": 3.0}}, "in_r²SCAN": {"start's_distance_from_the_void_Å": 3.6, "at_the_start": {"neighbours": {"Al": {"count": 1, "shortest_Å": 2.43, "mean_Å": 2.43}, "Ta": {"count": 9, "shortest_Å": 2.63, "mean_Å": 2.83}}, "charge_e": -1.82, "volume_Å³": 21.2, "moment_μB": 0.0}, "host_atoms_displaced_over_1_Å_at_the_start": {"Al": 1, "N": 2, "Ta": 5}, "rise_in_the_cell's_pressure_on_insertion_GPa": 2.59, "estimated_change_at_a_relaxed_volume_eV": {"solution_energy": -0.13, "barrier": -0.21}, "at_the_top": {"neighbours": {"Al": {"count": 1, "shortest_Å": 2.72, "mean_Å": 2.72}, "Ta": {"count": 8, "shortest_Å": 2.56, "mean_Å": 2.87}}, "charge_e": -1.42, "volume_Å³": 21.2, "moment_μB": 0.0, "atoms_near": "Ta -0.49 -2.21 1.18; Ta 1.16 2.25 -0.41; Ta -1.87 1.57 -0.94; N -0.96 -2.13 -1.22; Ta 0.13 0.35 -2.67; Al -2.19 0.26 1.59; Ta 2.67 -0.09 1.16; N 1.49 -1.66 1.97; Ta -2.75 -1.10 -0.74; N -2.05 0.02 -2.37; N 1.83 1.40 -2.15; Ta 2.71 -0.40 -1.65; N -2.47 -1.60 1.31; Ta 0.90 -2.69 -1.81; N 2.46 2.11 1.05"}, "moving_most_across_the_top": "the guest", "at_the_end": {"neighbours": {"N": {"count": 1, "shortest_Å": 2.39, "mean_Å": 2.39}, "Ta": {"count": 9, "shortest_Å": 2.54, "mean_Å": 2.85}}, "charge_e": -1.07, "volume_Å³": 19.2, "moment_μB": 0.0}, "jump_Å": 2.23, "neighbours_left_behind": 5, "other_atoms_that_moved_over_1_Å": ["Ta 1.8", "Al 1.7"], "band": [[0.0, 0.0], [0.1, 0.02], [0.2, 0.13], [0.2, 0.26], [0.3, 0.61], [0.3, 0.79], [0.6, 1.2], [0.9, 2.25], [1.3, 3.1], [1.8, 3.47], [2.2, 3.33]], "other_bands'_tops_eV": ["3.81", "4.44 (unfinished)", "4.96 (unfinished)", "5.16 (unfinished)", "5.71 (unfinished)"], "moved_with_spin": false, "rise_in_the_cell's_pressure_from_start_to_top_GPa": 1.6}}, {"cell": 3, "solution_energy_eV": {"PBEsol": -0.59, "RPBE": -0.36}, "barrier_eV": {"r²SCAN": 1.76, "PBEsol": 1.6, "RPBE": 1.56}, "top_over_the_element_eV": {"PBEsol": 1.01, "RPBE": 1.2}, "end_over_start_eV": {"r²SCAN": -0.08, "PBEsol": 0.09, "RPBE": -0.15}, "log10_of_the_hop's_rate_per_s": {"100 °C": {"r²SCAN": -10.8, "PBEsol": -8.7, "RPBE": -8.2, "spread": 2.6}, "400 °C": {"r²SCAN": 0.0, "PBEsol": 1.2, "RPBE": 1.5, "spread": 1.5}}, "in_r²SCAN": {"start's_distance_from_the_void_Å": 2.2, "at_the_start": {"neighbours": {"Al": {"count": 3, "shortest_Å": 2.47, "mean_Å": 2.67}, "N": {"count": 2, "shortest_Å": 2.07, "mean_Å": 2.14}, "Ta": {"count": 5, "shortest_Å": 2.72, "mean_Å": 2.88}}, "charge_e": null, "moment_μB": 0.0, "atoms_near": "N 0.67 -0.67 1.84; N -1.37 1.02 -1.39; Al -0.08 -1.57 -1.91; Al 1.71 -1.88 -0.20; Ta -1.10 -1.89 1.63; Ta 1.33 0.53 -2.46; Ta -0.30 1.03 2.67; Ta -2.83 0.54 0.07; N -1.91 1.66 1.52; Al -0.56 2.68 -1.17; Ta 2.67 0.09 1.55; N -2.85 -1.41 0.61; N 1.24 2.51 -1.75; N 1.72 1.87 2.32"}, "host_atoms_displaced_over_1_Å_at_the_start": {"Al": 2}, "rise_in_the_cell's_pressure_on_insertion_GPa": 0.44, "estimated_change_at_a_relaxed_volume_eV": {"solution_energy": 0.0, "barrier": -0.01}, "at_the_top": {"neighbours": {"Al": {"count": 2, "shortest_Å": 2.31, "mean_Å": 2.31}, "N": {"count": 1, "shortest_Å": 2.1, "mean_Å": 2.1}, "Ta": {"count": 6, "shortest_Å": 2.68, "mean_Å": 3.01}}, "charge_e": null, "moment_μB": 0.0, "atoms_near": "N -0.39 0.51 2.00; Al -1.06 -0.49 -1.99; Al 1.42 -1.81 -0.31; Ta 1.63 1.22 1.74; Ta 0.35 1.64 -2.22; Ta -2.09 -0.72 1.83; Ta 2.84 0.51 -0.85; Ta 0.61 -1.06 3.00; Al -0.32 -3.06 -1.55; Al 0.11 -3.25 1.18; Ta 1.42 -1.30 -2.89; N 2.60 2.36 0.22"}, "moving_most_across_the_top": "Al, 2.3 Å from the guest", "at_the_end": {"neighbours": {"Al": {"count": 4, "shortest_Å": 2.36, "mean_Å": 2.53}, "Ta": {"count": 7, "shortest_Å": 2.87, "mean_Å": 3.06}}, "charge_e": null, "moment_μB": 0.0}, "jump_Å": 2.6, "neighbours_left_behind": 5, "other_atoms_that_moved_over_1_Å": ["Al 2.7", "Al 1.8"], "band": [[0.0, 0.0], [0.1, 0.19], [0.4, 0.68], [0.9, 1.32], [1.2, 1.66], [1.5, 1.89], [1.8, 1.7], [2.0, 1.19], [2.2, 0.59], [2.4, 0.03], [2.6, -0.04]], "other_bands'_tops_eV": ["1.89", "1.96", "1.96", "2.08 (unfinished)", "2.09 (unfinished)", "2.53 (unfinished)"], "moved_with_spin": false, "rise_in_the_cell's_pressure_from_start_to_top_GPa": 0.33}}], "run_times": ["a search for paths on the learned potential PET-MAD-S 1.6 (113 atoms): 6,957 s on 16 vCPUs (AMD EPYC).", "r²SCAN relaxations and elastic bands in our DFT code, for a guest in a void, 18 runs (113 atoms): 38 to 201 s each on one H200.", "searches for saddles and their ends with a learned potential, and not DFT, 13 runs (113 atoms): 30 to 150 s each on one shared H100.", "r²SCAN relaxations and elastic bands in our DFT code, for a guest in a void, 12 runs (113 atoms): 37 to 92 s each on one H100.", "searches for lower electronic states, and single points in r²SCAN, PBEsol and RPBE, in our DFT code, 5 runs (112 to 113 atoms): 36 to 126 s each on one H100.", "searches for lower electronic states, and single points in r²SCAN, PBEsol and RPBE, in our DFT code, 5 runs (112 to 113 atoms): 40 to 105 s each on one H200.", "a search for paths on the learned potential PET-MAD-S 1.6, 7 runs (113 atoms): 1,244 to 2,732 s each on 4 vCPUs (AMD EPYC, Intel Xeon).", "r²SCAN relaxation of an element's crystal in our DFT code (1 atoms): 9 s on 8 vCPUs (AMD EPYC).", "PBEsol relaxation of an element's crystal in our DFT code (1 atoms): 7 s on 8 vCPUs (AMD EPYC).", "RPBE relaxation of an element's crystal in our DFT code (1 atoms): 9 s on 8 vCPUs (AMD EPYC)."]}